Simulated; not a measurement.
{"formula": "C10H10O2S2", "space_group": "P2_1", "property": "refractive index and optical absorption", "method": {"name": "r²SCAN+rVV10 by independent particles, moved to HSE06's gap, without excitons, local fields, phonons or spin–orbit coupling", "program": "dft", "known_error": "In our tests on three crystals of molecules or rare-gas atoms the refractive index was 6 to 9% too high, partly because their relaxed cells are denser than the measured ones."}, "notes": ["Local fields, which are strong in a molecule or a molecular ion, would lower the index most along its bonds, and can halve the birefringence, though they hardly changed a carbonate's.", "The onsets rest on HSE06's gap, which is too narrow in such crystals, and leave out excitons, which lower a real edge and so take back much of that error, or reverse it. In our two tests, that gap lay 0.3 and 0.4 eV above the measured edge of absorption.", "Coordinates of k are in the reciprocal axes of the conventional cell.", "The remaining notes are on the crystal's structure and ground state.", "In a crystal of molecules, the gap in r²SCAN+rVV10 was typically 35 to 45% narrower than by G₀W₀ in our tests."], "values": {"refractive_index_at_long_wavelengths": 1.84, "electronic_permittivity": 3.4, "refractive_index_at_589_nm": 1.9, "refractive_index_at_589_nm_by_polarisation": {"at 35° from c": 1.85, "along b": 1.85, "at 43° from a": 2.0}, "birefringence_at_long_wavelengths": 0.139, "birefringence_at_589_nm": 0.153, "abbe_number": 19, "onset_of_direct_absorption_at_1_per_μm_eV": 4.39, "onset_above_band_gap_eV": 0.16, "onset_of_direct_absorption_at_10_per_μm_eV": 4.41, "direct_absorption_at_589_nm_per_μm": 0, "efficiency_of_an_ideal_solar_cell_0.5_μm_thick_by_direct_absorption_percent": 0.0}, "structure": {"cell": {"a": 5.843, "b": 9.802, "c": 8.36, "beta": 97.78}, "sites": [["C", "2a", 0.0147, 0, 0.1832], ["C", "2a", 0.0228, 0.4398, 0.9697], ["C", "2a", 0.1296, 0.8432, 0.9852], ["C", "2a", 0.1082, 0.1364, 0.6898], ["C", "2a", 0.2064, 0.9668, 0.2923], ["C", "2a", 0.321, 0.8086, 0.0957], ["C", "2a", 0.3219, 0.2164, 0.7377], ["C", "2a", 0.3641, 0.87, 0.2498], ["C", "2a", 0.4292, 0.3151, 0.6587], ["C", "2a", 0.4583, 0.799, 0.6529], ["H", "2a", -0.0232, 0.1642, 0.7653], ["H", "2a", 0.037, 0.1547, 0.5652], ["H", "2a", 0.0964, 0.7958, 0.8673], ["H", "2a", 0.1083, 0.5732, 0.7815], ["H", "2a", 0.1399, 0.0274, 0.7079], ["H", "2a", 0.1731, 0.468, 0.054], ["H", "2a", 0.2338, 0.0154, 0.4095], ["H", "2a", 0.2839, 0.8252, 0.5979], ["H", "2a", 0.4818, 0.6888, 0.6567], ["H", "2a", 0.5038, 0.3442, 0.227], ["O", "2a", 0.1139, 0.3167, 0.4008], ["O", "2a", 0.3684, 0.518, 0.4584], ["S", "2a", 0.3395, 0.3714, 0.4611], ["S", "2a", 0.4696, 0.1875, 0.9289]], "relaxed_in": "r²SCAN+rVV10", "starting_structure": "a measured one from the Crystallography Open Database"}, "ground_state": {"method": "r²SCAN+rVV10", "program": "dft", "energy_above_hull_meV_per_atom": 179, "magnetic_order": "none"}, "notes_on_the_results": {"notes": ["Every transition is moved up by 0.71 eV, which makes the least direct gap 4.39 eV, as in HSE06. The band gap in HSE06 is 4.24 eV, and without phonons nothing is absorbed between the two.", "The transition across r²SCAN+rVV10's least direct gap, at a point near k = (0.4, 0, −0.5), is weak: its Kane energy 2|p|²/m is 0.77 eV, as a mean over polarisations. The first transition at that point whose mean Kane energy is 1 eV or more lies 0.13 eV higher. But absorption is strong just above that gap, so the transition across the least direct gap doesn't describe the edge.", "Up to 11 eV, the mean ε₂, smoothed by 0.1 eV, has 5 peaks, of which the lowest in energy and the most prominent are 5.8 at 4.6 eV, 3.4 at 5.2 eV, 3.4 at 5.7 eV and 1.8 at 7.3 eV.", "The remaining notes are on the crystal's structure and ground state.", "Its volume ends 8% smaller and its cell's b ends 6% shorter than in the measured structure from which it began. The calculation leaves out thermal and zero-point expansion."]}, "run_times": {"this_property": ["HSE06 single point with band energies (48 atoms, 12 k-points, bands at 9 k-points): 69 s on 16 vCPUs (Intel Xeon).", "r²SCAN+rVV10 single point with independent-particle optics (48 atoms, 45 k-points, 190 bands, k·p interpolation between the k-points): 44 s on 16 vCPUs (Intel Xeon).", "r²SCAN+rVV10 single point with independent-particle optics (48 atoms, 45 k-points, 1 k-point for the optics, 73 empty bands): 43 s on 16 vCPUs (Intel Xeon).", "Together these used 42 vCPU-minutes."]}}